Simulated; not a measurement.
{"formula": "LaInMo2O8", "space_group": "P-3m1", "property": "spin–orbit splittings at the band edges", "method": {"name": "r²SCAN with spin–orbit coupling", "program": "dft", "known_error": "In our tests on 11 semiconductors with no atom heavier than tellurium, r²SCAN's split-off energies were typically 5% under the measured ones (in Carrier and Wei, arXiv:cond-mat/0403409), while its gaps are usually too narrow, and its spin splittings have had only one test against measurement (Sakano et al., arXiv:1205.3005)."}, "notes": ["The bands, and so the gap, were made self-consistent with spin–orbit coupling, with no atom moved.", "The crystal has an inversion, which with time reversal keeps every level twofold, so no band's spins are split.", "The remaining notes are on the crystal's structure and ground state.", "In our tests on oxides, the gap in r²SCAN with a U missed measured ones by 0.5 eV on average, and was about as often too wide as too narrow."], "structure": {"cell": {"a": 6.108, "c": 7.619}, "sites": [["La", "1a", 0, 0, 0], ["In", "1b", 0, 0, 0.5], ["Mo", "2d", "1/3", "2/3", 0.2798], ["O", "2d", "1/3", "2/3", 0.5054], ["O", "6i", 0.1739, 0.8261, 0.2026]], "relaxed_in": "r²SCAN+U (U = 2.7 eV on Mo)", "starting_structure": "a calculated one from the Open Quantum Materials Database"}, "values": {"r²SCAN_gap_without_the_coupling_eV": 3.35, "r²SCAN_gap_with_the_coupling_eV": 3.33, "valence_top_at": "A", "conduction_bottom_at": "A", "valence_spin_splitting_meV": 0, "valence_spin_splitting_coefficient_α_eV_Å": 0, "conduction_spin_splitting_meV": 0, "conduction_spin_splitting_coefficient_α_eV_Å": 0}, "ground_state": {"method": "r²SCAN+U", "program": "dft", "energy_above_hull_meV_per_atom": 190, "magnetic_order": "none"}, "notes_on_the_results": {"notes": ["Without the coupling, neither edge is a threefold level that lies clear of the other bands, so no split-off energy is given."]}, "run_times": {"this_property": ["r²SCAN single point, 2 runs (12 atoms): 6 s (36 k-points) and 8 s (144 k-points) on 4 vCPUs (AMD EPYC).", "r²SCAN single point with band energies, 2 runs (12 atoms, 36 k-points): 5 s (bands at 4 k-points) and 7 s (bands at 38 k-points) on 4 vCPUs (AMD EPYC).", "r²SCAN+SOC single point with band energies (12 atoms, 36 k-points, with a search for the band edges over many further k-points): 10 s on 16 vCPUs (AMD EPYC).", "Together these used 4.4 vCPU-minutes."]}}